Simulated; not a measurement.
{"formula": "RhZn2Ge2", "space_group": "C2/m", "property": "orbital make-up of the electronic states", "method": {"name": "r²SCAN, with Löwdin's projections of the states", "program": "our DFT code", "known_error": "In our tests on 61 crystals, our DFT code and VASP agreed within 0.05 eV on a centre and 1 point on a share nine times in ten, but another choice of orbitals often changes a share by 10 to 60% of itself, and typically moves a centre by 0.1 eV, or by 0.3 for an early metal's d and 0.7 for a metal's p."}, "notes": ["Our DFT code projects the states on free atoms' orbitals, made orthogonal by Löwdin's method, and our own script averages over energy, so counts and shares are approximate.", "A shell's centre is the mean energy of the middle 80% of its filled states, over all its element's atoms, and its marks are the means around their 10% and 90% points. Its count includes its share of the bonds, so a formally empty shell has one too.", "In our tests against measurement (in arXiv:1505.05245 and arXiv:2007.11150), r²SCAN put the d states of Zn and Cd 1.6 to 3.2 eV too high.", "Energies are from the Fermi level, and states are counted down to −12 eV, or −17 for Zn 3d, Ge 4s and Ge 4p. A shell may have gaps between its marks, so its centre is a mean and needn't be a level. Weight in a distant band can pull a mark far out, and the centre too.", "Densities of states are of both spins, and are converged to about 5%, except beside narrow peaks and in dips. Those at the Fermi level are averaged over about 0.1 eV, so beside a steep edge they take in its tail.", "The rest of the states lies in shells that aren't named, such as most elements' outer s, or in no orbital, as between the atoms. Most metals' empty p shells aren't projected on, so their neighbours' counts and shares take in part of that weight."], "structure": {"cell": {"a": 9.35, "b": 3.335, "c": 11.352, "beta": 116.23}, "sites": [["Rh", "4i", 0.1222, 0, 0.3136], ["Zn", "4i", 0.1654, 0, 0.7066], ["Zn", "4i", 0.4298, 0, 0.1336], ["Ge", "4i", 0.141, 0, 0.0948], ["Ge", "4i", 0.3828, 0, 0.5275]], "relaxed_in": "r²SCAN", "starting_structure": "a calculated one from the Alexandria database"}, "values": {"filled_shells": {"Rh 4d": {"electrons_per_atom": 8.6, "centre_eV": -3.15, "lower_mark_eV": -5.6, "upper_mark_eV": -1.6}, "Zn 3d": {"electrons_per_atom": 10.0, "centre_eV": -7.62, "lower_mark_eV": -7.9, "upper_mark_eV": -7.2}, "Ge 4s": {"electrons_per_atom": 1.6, "centre_eV": -8.83, "lower_mark_eV": -11.8, "upper_mark_eV": -3.1}, "Ge 4p": {"electrons_per_atom": 3.0, "centre_eV": -4.05, "lower_mark_eV": -8.7, "upper_mark_eV": -0.9}}, "states_at_the_fermi_level_per_eV_per_atom": 0.28, "mean_states_per_eV_per_atom_in_ranges_from_the_fermi_level": {"−1.5 to 0 eV": 0.34, "−0.3 to 0 eV": 0.25, "0 to 0.3 eV": 0.3, "0 to 1.5 eV": 0.34}, "shares_at_the_fermi_level_percent": {"Ge 4p": 42, "Rh 4d": 23, "Ge 4s": 5, "Zn 3d": 1, "the rest": 29}, "states_at_the_fermi_level_per_eV_per_atom_of_its_element": {"Rh 4d": 0.33, "Zn 3d": 0.01, "Ge 4s": 0.035, "Ge 4p": 0.3}}, "ground_state": {"method": "r²SCAN", "program": "our DFT code", "energy_above_hull_meV_per_atom": 158, "magnetic_order": "none"}, "notes_on_the_results": {"notes": ["Within 1.5 eV of the Fermi level the density of states, per eV and atom and averaged over about 0.1 eV, is highest (0.46) at −1.20 eV. Within 1.5 eV of the Fermi level it is lowest (0.23) at −0.30 eV."]}, "run_times": {"this_property": ["Our DFT code, r²SCAN single point with density of states (10 atoms, 11×11×11 k-mesh, 21×21×21 k-mesh for the density of states): 4.3 min on 16 vCPUs (Intel Xeon)."]}}